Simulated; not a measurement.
{"formula": "HoTaO4", "space_group": "C2/c", "property": "point defect", "of": {"defect": "Mg on Ho's site"}, "method": {"name": "DD-RSH-CAM supercell at one k-point, with the atoms held where r²SCAN left them after a search in PBEsol, and corrected for its size", "program": "VASP 6.6.1, with our DFT code for the band gap and the permittivities, and pydefect 0.10.1 for the correction", "known_error": "Four deep acceptors' levels were 0.4 to 1.2 eV deeper than measured."}, "notes": ["Charges from +3 to −1 were calculated, in a supercell of 60 atoms whose images lie 9.8 Å apart. There, at one mean-value k-point, away from Γ, VASP relaxed 16 defect structures with PBEsol, and then, with r²SCAN, the best at each charge that the defect held. A relaxation stops, often at its first step in the second functional, once it is predicted to gain under 4 meV more in the first or 8 meV in the second, and that gain is counted. One that runs out of steps may have up to 50 meV left. The size correction (after Kumagai and Oba) uses a static permittivity of 13 to 29 by axis.", "This Mg has no valence electron left to give once the defect's charge is −1, so at +3 the further holes are on the host's atoms. Only the nearest neighbours are listed, so longer bonds may be left out.", "The remaining notes are on the crystal's structure and ground state.", "Ho is calculated as trivalent, with its 4f electrons held in the core, so their moment and levels are left out. Its PAW file is pslibrary's, regenerated with an added f projector that was set by agreement with VASP.", "The gap in r²SCAN is usually too narrow, but the 4f levels that are left out, above all Pr's and Tb's, can really lie inside a wide gap, and make the real one narrower still.", "The ground state's values with spin–orbit coupling are our DFT code's without it, plus the changes that VASP finds in r²SCAN, since our DFT code can't add it with our PAW files that hold 4f electrons in the core."], "caution": "Some of these results are doubtful; see the notes after them.", "values": {"host_band_gap_eV": 6.97, "stable_charges": null, "transition_levels": [{"charges": "+3/+2", "above_valence_band_eV": 1.2, "below_conduction_band_eV": 5.77}, {"charges": "+2/-1", "above_valence_band_eV": null, "below_conduction_band_eV": null}]}, "structure": {"cell": {"a": 6.963, "b": 10.901, "c": 5.048, "beta": 130.83}, "sites": [["Ho", "4e", 0, 0.1312, 0.25], ["Ta", "4e", 0, 0.6026, 0.25], ["O", "8f", 0.1587, 0.2894, 0.6604], ["O", "8f", 0.2442, 0.4687, 0.2133]], "relaxed_in": "r²SCAN", "starting_structure": "a calculated one from the Materials Project"}, "ground_state": {"method": "r²SCAN", "program": "our DFT code", "energy_above_hull_meV_per_atom": 0, "magnetic_order_without_4f_moments": "none"}, "notes_on_the_results": {"notes": ["VASP then ran DD-RSH-CAM on five of the defect's structures and on the perfect cell, with the atoms held. Those are the states that were stable in r²SCAN or might become so, and the hybrid hasn't tested any other charge. The valence-band top is the perfect cell's highest level, moved by r²SCAN's step from its k-point to the true top, and the gap of 7.0 eV is DD-RSH-CAM's by our DFT code. These values leave out spin–orbit coupling, which narrows the ground state's gap by 0.04 eV. The 4f electrons of Ho are held in the core, so any band edge, level or trapping that they would bring is left out. DD-RSH-CAM's share of exact exchange falls from 100% at short range to 23% at long range, which is the inverse of the crystal's electronic permittivity, and is half way between at 0.3 Å. Where a band edge is made of d levels whose shell isn't full, DD-RSH-CAM's gap can be far too wide: by 1 to 3 eV in the monoxides from MnO to NiO (Liu et al., 2020, J. Phys.: Condens. Matter 32, 015502). In our tests it is 0.7 eV too wide in TiO₂, whose shell is empty, and in LiCoO₂, whose cobalt has no moment, it is 6.5 eV where HSE06 gives 4.2.", "The study in r²SCAN has these doubts. The closed shell at a charge of +1 came out unstable beside a stable open one, from whose structure it wasn't started. So a lower form or spin of it may have been missed, and its energy and levels aren't settled. The hybrid ran only on its structures, so a level beside a charge of +1 isn't settled here either.", "As the Fermi level rises through the gap, the defect's charge seems to go from +3 to +2, then −1. (+3/+2) lies 1.20 eV above the valence-band top and 5.77 eV below the conduction-band bottom. (+2/−1) isn't settled, and came out 1.81 eV above the valence-band top and 5.16 eV below the conduction-band bottom. It takes more than one electron at once (negative U), and there the charge +1 lies 0.63 eV higher and 0 lies 0.31 eV higher.", "Counting from the valence-band top, the study from r²SCAN's energies, in HSE06's gap of 5.7 eV, has (+3/+2) at 0.41 eV; (+2/−1) at 0.89 eV. That puts (+3/+2) 5.31 eV and (+2/−1) 4.83 eV below HSE06's conduction-band bottom. Not all of that study's levels are settled.", "At a charge of −1, it has 6 O at 2.11 to 2.39 Å, where Ho had 8 O at 2.28 to 2.43 Å (of which 2 O are now 2.75 Å away). At a charge of +2, with one unpaired electron and 91% of the atoms' spin on two O, it has 6 O at 2.04 to 2.37 Å, where Ho had 8 O at 2.28 to 2.43 Å (of which 2 O are now 2.64 to 2.93 Å away), and lies 0.6 Å off the site, and one O atom has moved 1.1 Å towards the defect's site, and two O have formed a bond of 1.36 Å. At a charge of +3, it has 6 O at 2.01 to 2.26 Å, where Ho had 8 O at 2.28 to 2.43 Å (of which 2 O are now 2.68 to 2.76 Å away), and lies 0.6 Å off the site, and one O atom has moved 1.5 Å off its site, and two O have formed a bond of 1.44 Å.", "At a charge of +2, DD-RSH-CAM leaves a force of 3.1 eV/Å, net of any in the perfect cell, on an atom, so that state might gain up to some tenths of an eV by relaxing.", "In the study in r²SCAN, the last hole at a charge of +3 is bound hardly more deeply, if at all, than one that traps itself in the perfect crystal, which gains 0.45 eV with its self-interaction avoided. So it may belong or pass to the host, and that charge may not be stable.", "Another form of this crystal is 3 meV per atom lower, so this one may be unstable to a distortion that this supercell can't hold."]}, "run_times": {"this_property": ["Our DFT code, r²SCAN DFPT permittivity and Born charges with their ground state (12 atoms, 75 k-points, 144-point k-mesh for the field's response in a reduced basis, 672-point k-mesh for the sum of the electric susceptibility): 6.8 min on 4 vCPUs (Intel Xeon 6975P-C).", "Our DFT code, RPA@r²SCAN dielectric matrix at one q-point with its ground state (12 atoms, 4 k-points, 1,301 empty bands, 150 eV screening cutoff): 20 s on 16 vCPUs (Intel Xeon).", "Our DFT code, DD-RSH-CAM single point (12 atoms, 45 k-points): 17 s on 16 vCPUs (AMD EPYC).", "Our DFT code, DD-RSH-CAM's screened stand-in single point with band energies (12 atoms, 45 k-points, bands at 4 k-points): 75 s on 16 vCPUs (Intel Xeon).", "Our DFT code, r²SCAN single point (12 atoms, 75 k-points): 6 s on 4 vCPUs (AMD EPYC 9R45).", "Our DFT code, HSE06 single point with band energies (12 atoms, 45 k-points, bands at 4 k-points): 52 s on 16 vCPUs (Intel Xeon).", "Our DFT code, r²SCAN single point with band energies (12 atoms, 147 k-points, bands at 4 k-points): 11 s on 4 vCPUs (Intel Xeon 6975P-C).", "Our DFT code, r²SCAN DFPT Γ-point phonons, permittivity and Born charges with their ground state (12 atoms, 75 k-points, 144-point k-mesh for the field's response in a reduced basis, 672-point k-mesh for the sum of the electric susceptibility): 11 min on 4 vCPUs (Intel Xeon 6975P-C).", "pydefect, finite-size charge corrections, 30 runs: 2 to 3 s each on 4 vCPUs (AMD EPYC), summing to 83 s.", "Its runs, timed or not, include those on the perfect crystal, and the semilocal search for the defect's structures."]}}